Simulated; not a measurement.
{"fragment": "CCHCHCHCO", "formula": "C5H3O", "face": "Rh(111)", "about": "Part of a network of reactions for the thermal atomic layer deposition of Rh on itself. The slab was cut from the crystal at rev-vdW-DF2's lattice (a = 3.811 Å), and is 6.6 Å thick, with its lowest 50% of atoms held. In rev-vdW-DF2's tests of this slab with Cl, CO and an adatom, a finer k-mesh than the energies' moved an energy of adsorption by up to 0.01 eV (0.6%), a wider cell (where the site was the same) by 0.04 eV (2.1%), and more held layers by 0.06 eV (3.0%), where the percentages are of those energies' mean size. The clean slab has no moment in rev-vdW-DF2, but r²SCAN+rVV10 has a magnetic state that is 3 meV an atom lower, which isn't used.", "method": "Plane-wave PAW DFT. rev-vdW-DF2 made the structures and vibrations, from starts that learned potentials proposed, and r²SCAN+rVV10, optB88-vdW and RPBE are single points on those structures. optB88-vdW is close kin to rev-vdW-DF2, so their agreement shows little, and RPBE has no dispersion, so it binds large fragments too weakly. A star marks what is adsorbed. Each fragment is alone in its cell on a clean face, where a film that grows is crowded and rough. Energies are electronic, with no zero-point energy unless they say so. The slab is Rh64, with its lowest 32 atoms held, in a cell of 1.01 nm² by 22.5 Å, with a dipole correction. Its k-mesh is 2×2 shifted for structures and 3×3 shifted for energies, which are extrapolated from a Gaussian smearing of 0.2 eV. Each energy had a search for lower electronic states. rev-vdW-DF2's also tested for a magnet, and the other methods have spin only where it found one. Free molecules and solids were relaxed in rev-vdW-DF2 too, in cells and meshes of their own, and each method has one cutoff for them and the slab. Atoms count as bonded within 1.22 times the sum of their covalent radii plus 0.1 Å, and hollows of different stacking aren't told apart. Wavenumbers are with the slab held still, so by the reduced mass the stretch of a bond to one of its atoms is too low, by up to about half where that atom is much the lighter.", "search": "The learned potential PET-MAD relaxed 112 starts, which were made by docking it at random sites. It then tried 96 changes to the lowest. Another learned potential relaxed 144 more starts. DFT relaxed 5 of the proposed structures.", "known_errors": ["Against 9 binding energies of H, O and small molecules on Ru, Rh and Ir, derived from measurements, the mean absolute error was 0.33 eV (29% of the mean size) in rev-vdW-DF2, 0.49 (43%) in r²SCAN+rVV10, 0.33 (29%) in optB88-vdW and 0.29 (25%) in RPBE. In rev-vdW-DF2, all of them were too strong. RPBE's error is mostly that of NH₃ and two alkanes, which it binds too weakly or not at all. In rev-vdW-DF2, 7 differences between them of over 0.2 eV (0.61 on average) were 25% off, and 100% had the right sign. So rev-vdW-DF2 missed our pass mark (0.2 eV and 25%, with differences under 50% off and 85% right in sign). Trends between faces are barely tested. No measured case had a halogen, a precursor or a large ligand, or was on Mo or a compound.", "A random 75 early fragments were searched again, about three times as hard and from another seed. In rev-vdW-DF2 that found a state over 0.1 eV lower (3% of a mean formation energy) in 6 of them, by at most 0.8 eV. The larger ones among them had had about 50 to 65 starts on PET-MAD, where later ones have 112."], "first_starts_that_became_something_else_on_PET-MAD": {"cyclo[C(O)CCHCHCH]*": 3, "CHCCHCHCO*": 1}, "formation_energy_eV": {"reaction": "5 CH4(g) + H2O(g) → CCHCHCHCO* + 9.5 H2(g)", "rev-vdW-DF2": 5.01, "r²SCAN+rVV10": 5.46, "optB88-vdW": 5.11, "RPBE": 7.17, "range": "2.16 eV, 38% of their mean size (0.45 eV without RPBE)", "signs": "agree"}, "in_rev-vdW-DF2": {"bonded": "C to 3 Rh (×2); C to 1 Rh (×3); O to 1 Rh", "bonds_to_the_slab_Å": {"C1–Rh(s)": [1.92, 1.98, 2.11], "C2–Rh(s)": [2.17], "C4–Rh(s)": [2.36], "C6–Rh(s)": [2.17], "C8–Rh(s)": [2.07, 2.23, 2.42], "O9–Rh(s)": [2.1]}, "own_bonds_Å": {"C1–C2": 1.43, "C2–H3": 1.09, "C2–C4": 1.42, "C4–H5": 1.09, "C4–C6": 1.45, "C6–H7": 1.1, "C6–C8": 1.45, "C8–O9": 1.28}, "bader_charge_e": -0.68, "bader_charges_e": {"C1": -0.32, "C2": -0.05, "H3": 0.08, "C4": -0.05, "H5": 0.07, "C6": -0.06, "H7": 0.07, "C8": 0.59, "O9": -1.01}, "work_function_eV": {"clean": 5.43, "with_it": 4.86}, "d_band_centre_of_the_bonded_atoms_when_clean_eV": -1.77, "largest_move_of_a_slab_atom_Å": 0.24, "wavenumbers_cm-1": "118 189 216 251 309 334 407 444 467 490 557 581 767 796 817 901 948 1047 1142 1158 1281 1344 1388 1393 3033 3056 3071", "poses_and_their_eV_above_it_on_the_structures_mesh": [["C to 3 Rh; C to 1 Rh (×3); C to 2 Rh; O to 1 Rh", -0.01], ["C to 3 Rh (×2); C to 1 Rh (×3); O to 1 Rh", 0.0], ["C to 3 Rh; C to 1 Rh (×4)", 0.21]], "structure_Å": "C1 0.00 0.00 1.30; C2 -0.89 -0.64 2.21; H3 -0.62 -1.57 2.72; C4 -2.20 -0.10 2.35; H5 -2.94 -0.71 2.87; C6 -2.50 1.31 2.19; H7 -3.31 1.71 2.81; C8 -1.53 2.25 1.70; O9 -1.51 3.48 2.07; Rh(s) -1.60 -0.78 0.17; Rh(s) 1.25 -0.75 0.05; Rh(s) -0.19 1.66 0.24; Rh(s) -2.95 1.63 0.09; Rh(s) -1.52 4.02 0.04"}, "run_times": ["a search for a fragment's poses with the learned potential PET-MAD (73 atoms): 494 s on 16 vCPUs (AMD EPYC).", "relaxations with a learned potential, and not DFT (73 atoms): 20 s on one shared H100.", "rev-vdW-DF2 relaxation of a slab, 6 runs (64 to 73 atoms): 27 to 128 s each on 16 vCPUs (AMD EPYC).", "rev-vdW-DF2 single point on a slab, with a search for lower electronic states, 4 runs (64 to 73 atoms): 21 to 353 s each on 16 vCPUs (AMD EPYC).", "r²SCAN+rVV10 single point on a slab, with a search for lower electronic states, 2 runs (64 to 73 atoms): 103 to 121 s each on 16 vCPUs (AMD EPYC).", "optB88-vdW single point on a slab, with a search for lower electronic states, 2 runs (64 to 73 atoms): 43 to 46 s each on 16 vCPUs (AMD EPYC).", "RPBE single point on a slab, with a search for lower electronic states, 2 runs (64 to 73 atoms): 26 to 37 s each on 16 vCPUs (AMD EPYC).", "rev-vdW-DF2 force constants of an adsorbate by finite differences in the DFT code, 2 runs (73 atoms): 291 to 355 s each on 16 vCPUs (AMD EPYC)."]}